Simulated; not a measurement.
{"formula": "Y4Fe4Al", "space_group": "C2/m", "property": "magnetic ground state among collinear orders", "method": {"name": "r²SCAN", "program": "dft", "known_error": "On metals of V to Ni other than oxides and halides in our tests, it told rightly whether a magnet has a net moment or is an antiferromagnet in 82 of 96, made strong magnets' net moments 14% too large on average, and gave moments to 13 of 22 that have no magnetic order. Its competing phases and elements may have used any of our builds. Put on one zero, their energies agreed within 0.13 meV per atom in nine of ten, but about one magnetic run in fifty ended in another state."}, "notes": ["The moments are spins alone, and a site's is that within a sphere whose radius is about 0.4 of its atom's shortest bond.", "A label such as Y1 counts that element's sites, in the structure's order.", "r²SCAN puts the magnetic metals Cr, Fe and Co too low in energy beside many of their compounds, so one that has been made can seem unstable, most of all where that element is among its competing phases.", "Plain r²SCAN's moments in the antiferromagnetic metals that we tested were about right where the measured ones are large, but 1 to 2 μB too high where those are about 2 μB or less. Plain r²SCAN also gives moments, small or large, to many metals that have no magnetic order."], "caution": "Some of these results are doubtful; see the notes after them.", "structure": {"cell": {"a": 10.561, "b": 4.217, "c": 9.021, "beta": 110.01}, "sites": [["Y", "4i", 0.112, 0, 0.3814], ["Y", "4i", 0.2377, 0, 0.8406], ["Fe", "4i", 0.4102, 0, 0.3809], ["Fe", "4i", 0.4693, 0, 0.1398], ["Al", "2a", 0, 0, 0]], "relaxed_in": "r²SCAN", "starting_structure": "a calculated one from the Open Quantum Materials Database"}, "values": {"magnetic_order": "antiferromagnetic", "kind_of_order_is_decided_in_this_method": true, "net_moment_μB_per_formula_unit": 0.0, "site_moments_μB": {"Y1": [0.24, -0.24], "Y2": [0.11, -0.11], "Fe1": [2.58, -2.58], "Fe2": [2.49, -2.49], "Al": [0.1, -0.1]}, "list_of_orders": [{"order": "the ground state's order (spins opposed in none of the Fe1–Fe2 pairs at 2.40 Å, none of the Fe2–Fe2 pairs at 2.85 Å, none of the Fe1–Fe1 pairs at 4.18 Å and all at 4.91 Å)", "energy_meV_per_magnetic_atom": -26}, {"order": "spins opposed in none of the Fe1–Fe2 pairs at 2.40 Å, all of the Fe2–Fe2 pairs at 2.85 Å, all of the Fe1–Fe1 pairs at 4.18 Å and half at 4.91 Å", "energy_meV_per_magnetic_atom": -16.3}, {"order": "spins opposed in none of the Fe1–Fe2 pairs at 2.40 Å, all of the Fe2–Fe2 pairs at 2.85 Å, none of the Fe1–Fe1 pairs at 4.18 Å and all at 4.91 Å", "energy_meV_per_magnetic_atom": -2.8}, {"order": "parallel spins", "energy_meV_per_magnetic_atom": 0}, {"order": "spins opposed in all of the Fe1–Fe2 pairs at 2.40 Å, none of the Fe2–Fe2 pairs at 2.85 Å, none of the Fe1–Fe1 pairs at 4.18 Å and none at 4.91 Å", "energy_meV_per_magnetic_atom": 83}]}, "ground_state": {"method": "r²SCAN", "program": "dft", "energy_above_hull_meV_per_atom": 124}, "notes_on_the_results": {"notes": ["By their coarse meshes of k-points, the list's energies can be several meV off.", "Spins are parallel out to 4.82 Å, and opposed in half of the Fe1–Fe2 pairs at 4.89 Å and in all of the Fe2–Fe2 pairs at 4.93 Å. The spins form alternating (010) layers, 2.1 Å apart.", "This is the lowest state found from 28 collinear starts. The list's distances and energies, per Fe, are from rougher runs with fewer k-points, on the structure relaxed from parallel spins. With the two compared states relaxed and with the full k-points, this state lies 46 meV per Fe below parallel spins. The list leaves out further states, from −1.1 up."]}}